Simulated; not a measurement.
{"formula": "AcScTeO6", "space_group": "P312", "property": "relaxed structure and formation energy", "method": {"name": "r²SCAN", "program": "dft", "known_error": "On oxides and halides in our tests, it missed measured formation enthalpies by 0.07 eV per atom and volumes by 1% on average."}, "notes": ["A learned potential took the relaxation's first steps, and DFT finished it. No distortion of lower symmetry was looked for, except any that an order of spins or orbitals brings, so the crystal may be unstable against one.", "The values with spin–orbit coupling rest on a further run, with no atom moved. All the others leave it out.", "The hull is built from a list of measured and predicted phases of these elements, in the same method. Most of those were relaxed by a learned potential and then loosely by DFT, which in a few left the potential's cell as it was.", "In our tests the cohesive energies of 22 transition metals missed by 0.4 eV per atom on average, and a compound carries its elements' errors in proportion.", "Our list of phases has no other structure of this formula, so none was compared.", "Actinium has no stable isotope, so this crystal is radioactive.", "The gap in r²SCAN is typically 20 to 30% too narrow, by our tests."], "values": {"formation_energy_eV_per_atom": -2.732, "energy_above_hull_meV_per_atom": 0, "cohesive_energy_eV_per_atom": 5.72, "band_gap_eV": 3.66, "gap_is_direct": true, "least_direct_gap_eV": 3.66, "density_g_per_cm3": 6.2, "volume_Å3_per_atom": 14.76, "magnetic_order": "none", "formation_energy_with_spin_orbit_eV_per_atom": -2.722, "band_gap_with_spin_orbit_eV": 3.61, "least_direct_gap_with_spin_orbit_eV": 3.61, "dimensions_of_bonding": 3, "is_polar": false, "nearest_neighbours_Å": {"Te–O": 1.93, "Sc–O": 2.1, "Ac–O": 2.55}, "neighbours": {"Sc": "6 O at 2.10 Å [ScO₆ octahedron, angles 76 to 95°]", "Ac": "6 O at 2.55 Å [AcO₆ octahedron, angles 86 to 97°]", "Te": "6 O at 1.93 Å [TeO₆ octahedron, angles 84 to 95°]", "O": "1 Te at 1.93 Å, 1 Sc at 2.10 Å (Te–O–Sc 100°) and 1 Ac at 2.55 Å"}, "lowest_mixture_of_other_formulas": [{"formula": "Ac2TeO6", "space_group": "P2_12_12_1", "share_of_atoms": 0.5, "formation_energy_eV_per_atom": -2.735, "structure_is_by_analogy": true}, {"formula": "Sc2TeO6", "space_group": "P321", "share_of_atoms": 0.5, "formation_energy_eV_per_atom": -2.696, "structure_is_from": "the Materials Project"}], "energy_above_that_mixture_meV_per_atom": -16}, "structure": {"cell": {"a": 5.372, "c": 5.314}, "sites": [["Sc", "1a", 0, 0, 0], ["Ac", "1d", "1/3", "2/3", 0.5], ["Te", "1e", "2/3", "1/3", 0], ["O", "6l", 0.3576, 0.0529, 0.7934]], "relaxed_in": "r²SCAN", "before_relaxation": {"source": "a calculated one from the Alexandria database", "space_group": "P312", "cell": {"a": 5.422, "c": 5.331}, "sites": [["Sc", "1a", 0, 0, 0], ["Ac", "1d", "1/3", "2/3", 0.5], ["Te", "1e", "2/3", "1/3", 0], ["O", "6l", 0.3562, 0.0511, 0.7917]]}}, "notes_on_the_results": {"notes": ["Through its 6 O, Sc shares edges with 3 Te, and corners with 6 Ac. Through its 6 O, Ac shares corners with 6 Sc and 6 Te. Through its 6 O, Te shares edges with 3 Sc, and corners with 6 Ac.", "The formation energy is relative to hcp Sc (ferromagnetic in r²SCAN, unlike the real metal; the moments lower that metal by about 40 meV per Sc atom), fcc Ac, trigonal Te and O₂ molecules.", "The relaxed crystal is itself among the listed phases, one from Alexandria.", "No moments survive from a start with parallel spins.", "The band gap is direct, at Γ."]}, "run_times": {"relaxation_and_ground_state": ["The learned potential PET-MAD, first guess at the structure, which DFT may not use (9 atoms): 12 s on 4 vCPUs (Intel Xeon).", "r²SCAN single point, 3 runs (9 atoms): from 4 s (4×4×4 k-mesh) to 27 s (7×7×7 k-mesh) on 4 vCPUs, summing to 54 s.", "r²SCAN relaxation (9 atoms, 81 k-points, 6 steps): 26 s on 4 vCPUs (AMD EPYC).", "r²SCAN single point with band energies, 2 runs (9 atoms, 81 k-points): 16 s (bands at 3 k-points) and 24 s (bands at 65 k-points) on 4 vCPUs (Intel Xeon).", "r²SCAN+SOC single point with band energies (9 atoms, 4×4×4 k-mesh, bands at 8 k-points): 67 s on 4 vCPUs (Intel Xeon).", "Together these used 13 vCPU-minutes."]}}